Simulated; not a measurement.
{"formula": "SrCuAlGe2", "space_group": "I-4m2", "property": "orbital make-up of the electronic states", "method": {"name": "r²SCAN, with Löwdin's projections of the states", "program": "our DFT code", "known_error": "In our tests on 61 crystals, our DFT code and VASP agreed within 0.05 eV on a centre and 1 point on a share nine times in ten, but another choice of orbitals often changes a share by 10 to 60% of itself, and typically moves a centre by 0.1 eV, or by 0.3 for an early metal's d and 0.7 for a metal's p."}, "notes": ["Our DFT code projects the states on free atoms' orbitals, made orthogonal by Löwdin's method, and our own script averages over energy, so counts and shares are approximate.", "A shell's centre is the mean energy of the middle 80% of its filled states, over all its element's atoms, and its marks are the means around their 10% and 90% points. Its count includes its share of the bonds, so a formally empty shell has one too.", "Energies are from the Fermi level, and states are counted down to −12 eV, or −17 for Al 3p, Ge 4s and Ge 4p. A shell may have gaps between its marks, so its centre is a mean and needn't be a level. Weight in a distant band can pull a mark far out, and the centre too.", "Densities of states are of both spins, and are converged to about 5%, except beside narrow peaks and in dips. Those at the Fermi level are averaged over about 0.1 eV, so beside a steep edge they take in its tail.", "The rest of the states lies in shells that aren't named, such as most elements' outer s, or in no orbital, as between the atoms. Most metals' empty p shells aren't projected on, so their neighbours' counts and shares take in part of that weight.", "The empty d shell of Sr is projected on for the shares, and not for the counts.", "The d shell of Sr is wide enough to take in part of the neighbours' states, so its weight at the Fermi level can be too high."], "structure": {"cell": {"a": 4.265, "c": 10.797}, "sites": [["Sr", "2a", 0, 0, 0], ["Cu", "2c", 0, 0.5, 0.25], ["Al", "2d", 0, 0.5, 0.75], ["Ge", "4e", 0, 0, 0.3789]], "relaxed_in": "r²SCAN", "starting_structure": "a calculated one from the Alexandria database"}, "values": {"filled_shells": {"Cu 3d": {"electrons_per_atom": 9.8, "centre_eV": -3.51, "lower_mark_eV": -4.3, "upper_mark_eV": -2.5}, "Al 3p": {"electrons_per_atom": 2.2, "centre_eV": -4.99, "lower_mark_eV": -10.2, "upper_mark_eV": -1.7}, "Ge 4s": {"electrons_per_atom": 1.4, "centre_eV": -9.34, "lower_mark_eV": -11.1, "upper_mark_eV": -3.7}, "Ge 4p": {"electrons_per_atom": 3.4, "centre_eV": -3.51, "lower_mark_eV": -6.7, "upper_mark_eV": -1.1}}, "states_at_the_fermi_level_per_eV_per_atom": 0.3, "mean_states_per_eV_per_atom_in_ranges_from_the_fermi_level": {"−1.5 to 0 eV": 0.24, "−0.3 to 0 eV": 0.23, "0 to 0.3 eV": 0.39, "0 to 1.5 eV": 0.34}, "shares_at_the_fermi_level_percent": {"Ge 4p": 35, "Sr 4d": 18, "Ge 4s": 14, "Al 3p": 11, "Cu 3d": 8, "the rest": 14}, "states_at_the_fermi_level_per_eV_per_atom_of_its_element": {"Sr 4d": 0.27, "Cu 3d": 0.12, "Al 3p": 0.17, "Ge 4s": 0.11, "Ge 4p": 0.26}}, "ground_state": {"method": "r²SCAN", "program": "our DFT code", "energy_above_hull_meV_per_atom": 60, "magnetic_order": "none"}, "notes_on_the_results": {"notes": ["Within 1.5 eV of the Fermi level the density of states, per eV and atom and averaged over about 0.1 eV, is highest (0.45) at +0.25 eV. Within 1.5 eV of the Fermi level it is lowest (0.18) at −0.30 eV."]}, "run_times": {"this_property": ["Our DFT code, r²SCAN single point with density of states, 2 runs (5 atoms, 9×9×9 k-mesh, 17×17×17 k-mesh for the density of states): 50 to 62 s each on 4 vCPUs.", "Of these, the runs added for the analysis of the shells (methods run: r²SCAN) used 4.1 vCPU-minutes.", "Of these, the runs added for the analysis of the Fermi level (methods run: r²SCAN) used 3.3 vCPU-minutes.", "A calculation may also rest on runs that weren't added for it."]}}